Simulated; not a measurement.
{"formula": "Si2CN4", "space_group": "Aea2", "property": "a dopant's or impurity's charge states, levels and formation energy", "of": {"defect": "interstitial Mn"}, "series": ["Guests between the atoms in Si2CN4 (Aea2)", "Mn between the atoms in different crystals"], "results": {"r²SCAN": {"method": {"name": "r²SCAN supercell at one k-point, searched from several starting structures in PBEsol, corrected for its size, and set against HSE06's band edges, with the energies of the states that are stable or nearly so from a larger supercell of 168 atoms", "program": "VASP 6.6.1 for the supercells and the alignment of the band edges, and our DFT code for the host's permittivities, gap in HSE06 and competing phases, with our own scripts for the search, the relaxations and the size correction", "known_error": "As it's run here, against 10 measured levels of interstitials (all in Si or Ge), this method was 0.08 eV off on average, or 7% of the gap (18% at worst), where guessing mid-gap is 27% off. Any that it didn't find in the gap (2) count as at its edge. That passed our mark. The tests of the method as it's run here weren't blind: the calculation, and our rules for which values count, were refined after results on those cases had been seen, though nothing was fitted to them. Formation energies were checked only for 8 interstitial 3d metals in Si, and were 0.43 eV (16%) from measured ones on average, and mostly too low.", "formation_energies": "They are VASP's, all raised by 0.02 eV, which is our DFT code's difference from it on single points at a charge of +1, each with its own elements. That is because VASP's PAW files here are lighter."}, "values": {"host_band_gap_in_HSE06_eV": 5.77, "stable_charges": [2, 1, 0, -1, -2], "transition_levels": [{"charges": "+2/+1", "above_valence_band_eV": 2.4, "below_conduction_band_eV": 3.37}, {"charges": "+1/0", "above_valence_band_eV": 3.18, "below_conduction_band_eV": 2.59}, {"charges": "0/-1", "above_valence_band_eV": 3.79, "below_conduction_band_eV": 1.98}, {"charges": "-1/-2", "above_valence_band_eV": 4.13, "below_conduction_band_eV": 1.64}], "formation_energy_with_fermi_level_at_valence_band_top_eV": {"+3": -1.53, "+2": -2.1, "+1": 0.3, "0": 3.48, "-1": 7.27, "-2": 11.4, "-3": 17.41}, "formation_energy_with_fermi_level_in_mid_gap_eV": 3.19, "growth_for_these_energies": {"chemical_potentials_from_elements_at_0_K_eV": {"Mn": -1.38}, "in_equilibrium_with": ["the phases into which the crystal would decompose, in its place", "elemental C", "solid MnCN₂ from our own calculations"]}, "unpaired_electrons": {"+2": 5, "+1": 4, "0": 3, "-1": 4, "-2": 3}, "capture_of_a_carrier": {"charge_before": 0, "captures": "hole", "zero_phonon_line_eV": 3.18, "relaxation_energy_eV": 1.9, "mean_phonon_energy_meV": 75, "huang_rhys_factor": 25.3, "classical_barrier_to_nonradiative_capture_eV": 0.22, "emission_peak_if_radiative_eV": 1.28, "emission_width_at_300_K_eV": 0.94}}, "bader_charges": {"method": "Bader's partition of r²SCAN's density in our DFT code, on VASP's structures and spins, in units of e. They are usually much smaller than formal charges.", "by_the_cell's_charge": {"+2": {"guest": 1.45, "nearest_neighbours": [{"element": "N", "count": 5, "mean_charge": -1.89, "in_the_perfect_crystal": -1.93}]}, "+1": {"guest": 1.31, "nearest_neighbours": [{"element": "C", "count": 1, "mean_charge": 1.3, "in_the_perfect_crystal": 1.94}, {"element": "N", "count": 4, "mean_charge": -1.93, "in_the_perfect_crystal": -1.96}]}, "0": {"guest": 1.19, "nearest_neighbours": [{"element": "Si", "count": 1, "mean_charge": 3.24, "in_the_perfect_crystal": 3.25}, {"element": "C", "count": 2, "mean_charge": 1.3, "in_the_perfect_crystal": 1.94}, {"element": "N", "count": 3, "mean_charge": -1.99, "in_the_perfect_crystal": -2.01}]}, "−1": {"guest": 1.14, "nearest_neighbours": [{"element": "C", "count": 2, "mean_charge": 1.09, "in_the_perfect_crystal": 1.94}, {"element": "N", "count": 2, "mean_charge": -1.85, "in_the_perfect_crystal": -1.81}]}, "−2": {"guest": 1.19, "nearest_neighbours": [{"element": "C", "count": 3, "mean_charge": 1.13, "in_the_perfect_crystal": 1.94}, {"element": "N", "count": 3, "mean_charge": -1.86, "in_the_perfect_crystal": -1.81}]}}}, "second_code": {"method": "Our DFT code repeated the stable states in r²SCAN as single points on VASP's structures and spins, with its own PAW files and its own energies of the elements. It then searched each for a lower electronic state, with the spin free and the atoms held. The structures, the band edges, any change in a larger supercell and any hydrogen-like estimate are taken from the first calculation, so those aren't checked.", "levels_above_valence_band": {"(+2/+1)": {"VASP_eV": 2.4, "dft_eV": 2.44, "difference_as_percent_of_the_gap": 0.6}, "(+1/0)": {"VASP_eV": 3.18, "dft_eV": 3.2, "difference_as_percent_of_the_gap": 0.3}, "(0/−1)": {"VASP_eV": 3.79, "dft_eV": 3.79, "difference_as_percent_of_the_gap": -0.1}, "(−1/−2)": {"VASP_eV": 4.13, "dft_eV": 4.14, "difference_as_percent_of_the_gap": 0.2}}, "formation_energy_from_the_elements_in_mid_gap": {"VASP_eV": 1.79, "dft_eV": 1.8, "difference_as_percent": 1.1}, "search_by_charge": {"+2": "It found no state more than 0.05 eV lower.", "+1": "It found no state more than 0.05 eV lower.", "0": "It found no state more than 0.05 eV lower.", "−1": "It found no state more than 0.05 eV lower.", "−2": "It found no state more than 0.05 eV lower."}}}, "HSE06": {"method": {"name": "HSE06 supercell at one k-point, with the atoms relaxed from where r²SCAN left them after a search in PBEsol, and also from where the other hybrid did, and corrected for its size, with r²SCAN's changes of energy in a larger supercell of 168 atoms", "program": "Our DFT code, after the semilocal runs in VASP 6.6.1, with our own scripts for the search, the relaxations and the size correction", "known_error": "As it's run here, against 9 measured levels of interstitials (all in Si or Ge), this method was 0.13 eV off on average, or 12% of the gap (28% at worst), where guessing mid-gap is 26% off. Any that it didn't find in the gap (2) count as at its edge. That missed our pass mark, since it lacked over a fifth of the levels. It gave no value for 1 more. The tests of the method as it's run here weren't blind: the calculation, and our rules for which values count, were refined after results on those cases had been seen, though nothing was fitted to them."}, "values": {"host_band_gap_eV": 5.78, "stable_charges": [2, 1, 0, -1, -2], "transition_levels": [{"charges": "+2/+1", "above_valence_band_eV": 2.64, "below_conduction_band_eV": 3.14}, {"charges": "+1/0", "above_valence_band_eV": 3.44, "below_conduction_band_eV": 2.34}, {"charges": "0/-1", "above_valence_band_eV": 3.75, "below_conduction_band_eV": 2.03}, {"charges": "-1/-2", "above_valence_band_eV": 4.45, "below_conduction_band_eV": 1.34}], "capture_of_a_carrier": {"charge_before": 2, "captures": "electron", "zero_phonon_line_eV": 3.14, "relaxation_energy_eV": 1.14, "mean_phonon_energy_meV": 70, "huang_rhys_factor": 16.4, "classical_barrier_to_nonradiative_capture_eV": 0.88, "emission_peak_if_radiative_eV": 2.0, "emission_width_at_300_K_eV": 0.71}}}, "DD-RSH-CAM": {"method": {"name": "DD-RSH-CAM supercell at one k-point, with the atoms relaxed from where r²SCAN left them after a search in PBEsol, and also from where the other hybrid did, and corrected for its size, with r²SCAN's changes of energy in a larger supercell of 168 atoms", "program": "Our DFT code, after the semilocal runs in VASP 6.6.1, with our own scripts for the search, the relaxations and the size correction", "known_error": "As it's run here, against 9 measured levels of interstitials (all in Si or Ge), this method was 0.23 eV off on average, or 20% of the gap (54% at worst), and mostly too high, where guessing mid-gap is 26% off. Any that it didn't find in the gap (2) count as at its edge. That missed our pass mark, since it lacked over a fifth of the levels. It gave no value for 1 more. The tests of the method as it's run here weren't blind: the calculation, and our rules for which values count, were refined after results on those cases had been seen, though nothing was fitted to them."}, "values": {"host_band_gap_eV": 7.46, "stable_charges": [2, 1, 0, -1, -2, -3], "transition_levels": [{"charges": "+2/+1", "above_valence_band_eV": 3.95, "below_conduction_band_eV": 3.51}, {"charges": "+1/0", "above_valence_band_eV": 4.54, "below_conduction_band_eV": 2.92}, {"charges": "0/-1", "above_valence_band_eV": 5.22, "below_conduction_band_eV": 2.24}, {"charges": "-1/-2", "above_valence_band_eV": 5.94, "below_conduction_band_eV": 1.51}, {"charges": "-2/-3", "above_valence_band_eV": 6.65, "below_conduction_band_eV": 0.8}], "capture_of_a_carrier": {"charge_before": 1, "captures": "hole", "zero_phonon_line_eV": 3.95, "relaxation_energy_eV": 2.43, "mean_phonon_energy_meV": 100, "huang_rhys_factor": 24.3, "classical_barrier_to_nonradiative_capture_eV": 0.24, "emission_peak_if_radiative_eV": 1.51, "emission_width_at_300_K_eV": 1.19}}}}, "agreement": "The functionals r²SCAN, HSE06 and DD-RSH-CAM agree that this defect can turn positive (a donor level) or negative (an acceptor level), but not on its charges: in r²SCAN and HSE06 it is stable at a charge of +2, +1, 0, −1 and −2; in DD-RSH-CAM at +2, +1, 0, −1, −2 and −3. A level counts here however deep it is, and needn't dope the crystal. Of the levels that can be compared, (+2/+1) differs most: r²SCAN, HSE06 and DD-RSH-CAM put it 42%, 46% and 53% of the way up their gaps, and differ by 11% of the gap. These results aren't independent: the hybrids start from r²SCAN's structures and spins, or from each other's, and try no other charge, and r²SCAN takes HSE06's band edges. At a charge of 0 the two hybrids ended in different structures. Each tried the other's only where its notes say so, and no value of r²SCAN's comes from either. At a charge of 0 their spins differ, with a net moment of 3 μB in r²SCAN, 3 μB in HSE06 and 5 μB in DD-RSH-CAM. At a charge of −3 their spins differ, with a net moment of 2 μB in r²SCAN, 4 μB in HSE06 and 4 μB in DD-RSH-CAM.", "formation_energy_from_the_elements_in_mid_gap": {"about": "The guest comes from its element at 0 K, and any atom that it replaces returns to its own, so no compound limits their chemical potentials. The Fermi level is in the middle of HSE06's gap, and each method has its own lowest charge there. The elements have r²SCAN's structures and magnetic orders in each method, but for weak moments and moves worth under 0.05 eV, and any change that r²SCAN found in a larger supercell is added in each. Unless it's noted otherwise, the r²SCAN and rev-vdW-DF2 values are VASP's, shifted by our DFT code's difference from it on single points in r²SCAN. The HSE06 value comes from the same code and supercells as its levels, with no dispersion forces. The rev-vdW-DF2 value comes from single points in VASP on r²SCAN's structures and spins, at each charge within 0.5 eV of the lowest in r²SCAN. HSE06's and rev-vdW-DF2's formation energies haven't been checked against measurements. The charge in mid-gap is +1 in r²SCAN, +1 in HSE06, 0 in rev-vdW-DF2. HSE06's value rests on elemental Mn, and a hybrid is poorly suited to a magnetic metal.", "r²SCAN": {"program": "VASP, shifted towards our DFT code", "charge": 1, "energy_eV": 1.8}, "HSE06": {"program": "our DFT code", "charge": 1, "energy_eV": 1.46, "by_charge_with_fermi_level_at_valence_band_top_eV": {"+2": -4.07, "+1": -1.43, "0": 2.01, "−1": 5.76, "−2": 10.2}}, "rev-vdW-DF2": {"program": "VASP, shifted towards our DFT code", "charge": 0, "energy_eV": 2.21}, "agreement": {"on_the_sign": "they agree", "spread_eV": 0.75, "spread_as_percent_of_the_mean_size": 41}}, "explaining_quantities": {"about": "These are for the first supercell, and the charges that came out stable, except those whose energy is only an estimate. Each functional relaxes from the last one's structure, and stops once it's predicted to gain under 8 meV more (16 in r²SCAN, after its first step), so distances may be a few hundredths of an Å off its own minimum, or still the last one's. One k-point can split bonds that should be equal, by as much as 6% for a soft centre in a narrow gap, and so a splitting of that size doesn't show a real distortion. A guest's move off its site may be false too. Orbitals are Kohn–Sham ones at the supercell's one k-point, which misses the band edges, and count from that functional's own valence-band top with no correction for the cell's charge, so they aren't transition levels. The nearest atoms needn't all be bonded.", "host_band_edges_on_r²SCAN's_structure_with_the_mean_potentials_aligned": {"r²SCAN": {"valence_band_top_eV": 0.0, "conduction_band_bottom_eV": 4.94}, "HSE06": {"valence_band_top_eV": -0.61, "conduction_band_bottom_eV": 5.17}}, "host_static_permittivity_in_r²SCAN_principal_values": [5.0, 5.1, 8.9], "r²SCAN": {"moments_and_shares": "within VASP's atomic spheres", "by_charge": {"+2": {"nearest_atoms_Å": {"N": [2.16, 2.2, 2.21, 2.23, 2.4]}, "largest_move_of_a_host_atom_Å": 0.5, "the_cell's_moment_μB": 5, "moment_on_the_guest_μB": 4.45, "highest_filled_orbital": {"eV": 0.0, "percent_on_the_guest": 45}, "lowest_empty_orbital": {"eV": 2.85, "percent_on_the_guest": 92}}, "+1": {"nearest_atoms_Å": {"N": [2.05, 2.24, 2.29, 2.35, 2.51], "C": [2.11]}, "largest_move_of_a_host_atom_Å": 0.52, "the_cell's_moment_μB": 4, "moment_on_the_guest_μB": 4.06, "highest_filled_orbital": {"eV": 1.45, "percent_on_the_guest": 39}, "lowest_empty_orbital": {"eV": 3.39, "percent_on_the_guest": 81}}, "0": {"nearest_atoms_Å": {"C": [2.03, 2.07], "N": [2.04, 2.09, 2.45, 2.5]}, "largest_move_of_a_host_atom_Å": 0.47, "the_cell's_moment_μB": 3, "moment_on_the_guest_μB": 3.52, "highest_filled_orbital": {"eV": 1.58, "percent_on_the_guest": 51}, "lowest_empty_orbital": {"eV": 3.22, "percent_on_the_guest": 36}}, "-1": {"nearest_atoms_Å": {"C": [1.96, 1.97], "N": [2.08, 2.23]}, "largest_move_of_a_host_atom_Å": 0.49, "the_cell's_moment_μB": 4, "moment_on_the_guest_μB": 3.68, "highest_filled_orbital": {"eV": 2.6, "percent_on_the_guest": 32}, "lowest_empty_orbital": {"eV": 4.22, "percent_on_the_guest": 66}}, "-2": {"nearest_atoms_Å": {"C": [1.94, 1.99, 1.99], "N": [2.1, 2.12, 2.15]}, "largest_move_of_a_host_atom_Å": 0.69, "the_cell's_moment_μB": 3, "moment_on_the_guest_μB": 3.05, "highest_filled_orbital": {"eV": 2.3, "percent_on_the_guest": 24}, "lowest_empty_orbital": {"eV": 4.48, "percent_on_the_guest": 61}}}}, "HSE06": {"moments_and_shares": "Hirshfeld's and Voronoi's, in our DFT code", "by_charge": {"+2": {"nearest_atoms_Å": {"N": [2.15, 2.19, 2.2, 2.2, 2.41]}, "largest_move_of_a_host_atom_Å": 0.49, "the_cell's_moment_μB": 5, "moment_on_the_guest_μB": 4.54, "highest_filled_orbital": {"eV": -0.1, "percent_on_the_guest": 3}, "lowest_empty_orbital": {"eV": 4.42, "percent_on_the_guest": 62}}, "+1": {"nearest_atoms_Å": {"N": [2.02, 2.23, 2.29, 2.33], "C": [2.12]}, "largest_move_of_a_host_atom_Å": 0.5, "the_cell's_moment_μB": 4, "moment_on_the_guest_μB": 4.17, "highest_filled_orbital": {"eV": 1.68, "percent_on_the_guest": 23}, "lowest_empty_orbital": {"eV": 4.67, "percent_on_the_guest": 21}}, "0": {"nearest_atoms_Å": {"N": [2.03, 2.09, 2.47, 2.52], "C": [2.05, 2.09]}, "largest_move_of_a_host_atom_Å": 0.43, "the_cell's_moment_μB": 3, "moment_on_the_guest_μB": 3.73, "highest_filled_orbital": {"eV": 1.83, "percent_on_the_guest": 32}, "lowest_empty_orbital": {"eV": 4.22, "percent_on_the_guest": 20}}, "-1": {"nearest_atoms_Å": {"C": [1.96, 1.97], "N": [2.05, 2.19]}, "largest_move_of_a_host_atom_Å": 0.48, "the_cell's_moment_μB": 4, "moment_on_the_guest_μB": 3.88, "highest_filled_orbital": {"eV": 2.85, "percent_on_the_guest": 19}, "lowest_empty_orbital": {"eV": 5.42, "percent_on_the_guest": 32}}, "-2": {"nearest_atoms_Å": {"C": [1.94, 1.99, 2.0], "N": [2.1, 2.11, 2.15]}, "largest_move_of_a_host_atom_Å": 0.68, "the_cell's_moment_μB": 3, "moment_on_the_guest_μB": 3.25, "highest_filled_orbital": {"eV": 2.56, "percent_on_the_guest": 12}, "lowest_empty_orbital": {"eV": 5.7, "percent_on_the_guest": 19}}}}, "DD-RSH-CAM": {"moments_and_shares": "Hirshfeld's and Voronoi's, in our DFT code", "by_charge": {"+2": {"nearest_atoms_Å": {"N": [2.19, 2.22, 2.22, 2.23, 2.5], "C": [2.69]}, "largest_move_of_a_host_atom_Å": 0.38, "the_cell's_moment_μB": 5, "moment_on_the_guest_μB": 4.67, "highest_filled_orbital": {"eV": -0.13, "percent_on_the_guest": 0}, "lowest_empty_orbital": {"eV": 6.72, "percent_on_the_guest": 27}}, "+1": {"nearest_atoms_Å": {"N": [2.09, 2.25, 2.31, 2.32], "C": [2.21]}, "largest_move_of_a_host_atom_Å": 0.45, "the_cell's_moment_μB": 4, "moment_on_the_guest_μB": 4.45, "highest_filled_orbital": {"eV": 2.02, "percent_on_the_guest": 15}, "lowest_empty_orbital": {"eV": 6.28, "percent_on_the_guest": 19}}, "0": {"nearest_atoms_Å": {"C": [2.04], "N": [2.17, 2.31, 2.4, 2.41]}, "largest_move_of_a_host_atom_Å": 0.62, "the_cell's_moment_μB": 5, "moment_on_the_guest_μB": 4.65, "highest_filled_orbital": {"eV": 3.23, "percent_on_the_guest": 17}, "lowest_empty_orbital": {"eV": 7.1, "percent_on_the_guest": 14}}, "-1": {"nearest_atoms_Å": {"C": [2.05, 2.05], "N": [2.16, 2.3, 2.5]}, "largest_move_of_a_host_atom_Å": 0.45, "the_cell's_moment_μB": 4, "moment_on_the_guest_μB": 4.4, "highest_filled_orbital": {"eV": 3.37, "percent_on_the_guest": 16}, "lowest_empty_orbital": {"eV": 7.19, "percent_on_the_guest": 11}}, "-2": {"nearest_atoms_Å": {"C": [2.06, 2.09, 2.09], "N": [2.19, 2.27, 2.28]}, "largest_move_of_a_host_atom_Å": 0.57, "the_cell's_moment_μB": 3, "moment_on_the_guest_μB": 4.13, "highest_filled_orbital": {"eV": 3.4, "percent_on_the_guest": 13}, "lowest_empty_orbital": {"eV": 6.98, "percent_on_the_guest": 12}}, "-3": {"nearest_atoms_Å": {"C": [2.05, 2.08, 2.12], "N": [2.37, 2.52]}, "largest_move_of_a_host_atom_Å": 0.48, "the_cell's_moment_μB": 4, "moment_on_the_guest_μB": 4.43, "highest_filled_orbital": {"eV": 3.9, "percent_on_the_guest": 12}, "lowest_empty_orbital": {"eV": 7.28, "percent_on_the_guest": 12}}}}}, "structure": {"host": {"relaxed_in": "r²SCAN", "relaxed_by": "our DFT code", "cell": {"a": 5.467, "b": 13.926, "c": 4.85}, "sites": [["Si", "8b", 0.097, 0.2023, 0], ["C", "4a", 0, 0, 0.0491], ["N", "8b", 0.0282, 0.0856, 0.0553], ["N", "8b", 0.1257, 0.228, 0.6543]], "starting_structure": "a calculated one from the Materials Project"}, "defect_in_r²SCAN": {"supercell_vectors_Å": [[10.935, 0.0, 0.0], [5.467, -6.963, -7.274], [5.467, 6.963, -7.274]], "the_16_nearest_atoms_from_the_guest_by_charge_Å": {"+2": [["N", 0.32, 0.03, -2.14], ["N", 0.3, 0.06, 2.18], ["N", -2.21, 0.02, 0.01], ["N", 0.94, -1.95, 0.53], ["N", 2.4, 0.19, 0.03], ["C", -2.41, 1.24, 0.0], ["C", 0.23, 1.23, -2.45], ["C", 0.25, 1.26, 2.48], ["Si", 0.82, -1.61, 2.25], ["Si", 2.49, -1.52, -0.22], ["Si", -0.24, -3.04, -0.21], ["Si", 0.82, -1.59, -2.62], ["N", -1.74, -2.6, 0.56], ["C", 2.92, 1.31, 0.02], ["N", -0.38, -2.59, -1.88], ["Si", -2.92, -1.59, -0.21]], "+1": [["N", -2.04, -0.19, 0.05], ["C", -1.81, 1.08, 0.0], ["N", 0.45, -0.09, -2.19], ["N", 0.46, -0.05, 2.24], ["N", 1.04, -2.05, 0.52], ["N", 2.51, 0.09, 0.02], ["C", 0.38, 1.11, -2.49], ["C", 0.4, 1.15, 2.51], ["Si", 0.93, -1.71, 2.24], ["Si", 2.58, -1.62, -0.22], ["Si", -0.12, -3.15, -0.22], ["N", -2.34, 2.23, -0.01], ["C", 3.03, 1.2, 0.01], ["Si", -2.77, -1.71, -0.21], ["Si", 0.94, -1.71, -2.63], ["N", -1.64, -2.82, 0.55]], "0": [["C", -1.73, -1.01, -0.33], ["N", -1.99, 0.26, -0.34], ["C", 0.39, -1.06, 1.74], ["N", 0.66, 0.18, 1.98], ["N", 1.17, 2.15, 0.15], ["N", 0.61, 0.17, -2.41], ["Si", 1.05, 1.81, 1.87], ["N", 2.92, 0.11, -0.28], ["C", 0.51, -1.01, -2.72], ["N", -2.26, -2.15, -0.42], ["N", 0.38, -2.19, 2.3], ["Si", -0.01, 3.21, -0.57], ["Si", -2.67, 1.8, -0.58], ["N", -1.54, 2.89, 0.18], ["Si", 2.72, 1.77, -0.57], ["C", 3.26, -1.05, -0.31]], "-1": [["C", 1.7, -0.89, -0.38], ["C", -0.46, -0.91, 1.69], ["N", 2.01, 0.41, -0.37], ["N", -0.66, 0.33, 2.1], ["N", -1.2, 2.32, 0.13], ["N", -0.66, 0.36, -2.52], ["Si", -1.05, 1.92, 1.85], ["C", -0.53, -0.83, -2.78], ["N", -3.05, 0.33, -0.32], ["N", 2.36, -1.99, -0.49], ["N", -0.47, -2.02, 2.36], ["Si", 2.66, 1.92, -0.6], ["N", 1.53, 3.05, 0.15], ["Si", 0.0, 3.36, -0.59], ["C", -3.29, -0.86, -0.35], ["Si", -2.74, 1.97, -0.6]], "-2": [["C", -1.77, 0.79, -0.02], ["C", 0.4, 0.81, 1.77], ["C", 0.42, 0.78, -1.79], ["N", 0.67, -0.52, -1.93], ["N", 0.61, -0.48, 1.97], ["N", -2.09, -0.48, 0.01], ["N", 1.29, -2.68, 0.51], ["N", -2.4, 1.91, -0.01], ["N", 3.09, -0.53, 0.06], ["Si", 1.07, -2.06, 2.13], ["N", 0.44, 1.82, 2.58], ["N", 0.41, 1.75, -2.64], ["Si", -2.65, -2.02, -0.22], ["C", 3.34, 0.65, 0.02], ["Si", 1.06, -2.02, -2.58], ["N", -1.5, -3.12, 0.51]]}}}, "notes": {"on all the methods": ["Charges from +3 to −3 were calculated, in a supercell of 84 atoms whose images lie 10.9 Å apart. There, at one mean-value k-point, away from Γ, VASP relaxed 212 defect structures with PBEsol, and then, with r²SCAN, the best at each charge that the defect held. A relaxation stops, often at its first step in the second functional, once it is predicted to gain under 4 meV more in the first or 8 meV in the second (16 after its first step), and that gain is counted. One that runs out of steps may have up to 50 meV left. The size correction (after Kumagai and Oba) uses a static permittivity of 5.0 to 8.9 by axis. Of the structures in PBEsol, 128 began from random places, at charges of +2, +1, 0, −1, −2 and −3, and one of these came to no usable end. An earlier best structure at each such charge was also relaxed further in PBEsol, towards a tolerance of 0.2 meV. Where PBEsol left other forms near the best there, the lowest few were relaxed in r²SCAN too. Last, ten in PBEsol began from the best structure of a nearby charge. That stage, with its finds carried to nearby charges, lowered the first supercell's own state by 0.06 eV at 0 and 0.33 eV at −1. Since the first supercell's size can decide between close structures, five more of them, at charges of +2, +1 and −1, were relaxed in r²SCAN in a larger one too. No clearly lower state came of that.", "Only its likeliest places and some random ones were calculated, so a lower one may have been missed.", "A guest that takes a host atom's site, and leaves that atom between the others, can count as this defect too, but the search often misses such forms. The values aren't compared with those of the two as separate defects, which may cost less.", "Only the nearest neighbours are listed, so longer bonds may be left out.", "Every value leaves out spin–orbit coupling, which in r²SCAN hardly changes the host's gap.", "The host was relaxed with its symmetry kept. On a coarser k-mesh that both codes took, VASP's gap with the supercell's PAW files differs from our DFT code's in HSE06 by +0.001 eV (+0.0%), and in DD-RSH-CAM by +0.026 eV (+0.4%).", "DD-RSH-CAM's share of exact exchange comes from the electronic permittivity in r²SCAN, and wasn't made self-consistent. Fitted to the screening in the random-phase approximation on r²SCAN's bands, its inverse range is 1.31 Å⁻¹.", "The search can still miss a lower structure. In 91 settled defects of a random sample, twelve further random starting structures at each charge that they held lowered the least energy at some Fermi level by over 0.1 eV in 11, in r²SCAN's first supercell. The median of those falls was 0.4 eV (17% of the gap), and the largest 1.9 eV. Counting unstable charges too, 27 of 424 states fell by over 0.1 eV. This record's search had one more round than was tested there, and how often that still misses a structure wasn't measured.", "At a charge of 0 and −1, the search's last stage replaced its earlier state, for a gain of under 0.5 eV. That earlier state could still be the lower in a larger supercell or a hybrid.", "To scale any error here, 0.1 eV is 1.7% of this crystal's gap in HSE06. The tests and other runs of ours that the methods' notes cite mostly used earlier builds of the programs."], "on r²SCAN": ["Aligned by the mean electrostatic potential, HSE06's valence-band top lies 0.61 eV below r²SCAN's, and its conduction-band bottom 0.23 eV above r²SCAN's, whose gap is 4.94 eV with the supercell's settings. Unless it is said below, a deep level stays put while those edges move, so its depth changes by that edge's shift.", "With r²SCAN, VASP also relaxed the states that are stable or nearly so in a larger supercell, of 168 atoms whose images lie 13.9 Å apart, and corrected them likewise. That changed their energies by −0.02 eV at +2, −0.04 eV at +1, 0.00 eV at 0, +0.03 eV at −1, −0.06 eV at −2 and −0.08 eV at −3. The results include those changes, while the structures and the relaxation that follows a capture are the first cell's. Any other charge takes the change of the nearest one that was repeated. Counting from the valence-band top, the first cell alone gave (+2/+1) at 2.42 eV; (+1/0) at 3.14 eV; (0/−1) at 3.75 eV; (−1/−2) at 4.22 eV.", "At a charge of +2, with five unpaired electrons and 96% of the atoms' spin on one Mn, it has 5 N at 2.16 to 2.40 Å. At a charge of +1, with four unpaired electrons and 92% of the atoms' spin on one Mn, it has 4 N at 2.05 to 2.35 Å and 1 C at 2.11 Å. At a charge of 0, with three unpaired electrons and 87% of the atoms' spin on one Mn, it has 2 C at 2.03 to 2.07 Å, 3 N at 2.04 to 2.45 Å and 1 Si at 2.81 Å. At a charge of −1, with four unpaired electrons and 92% of the atoms' spin on one Mn, it has 2 C at 1.96 Å and 2 N at 2.08 to 2.23 Å. At a charge of −2, with three unpaired electrons and 87% of the atoms' spin on one Mn, it has 3 C at 1.94 to 1.99 Å and 3 N at 2.10 to 2.15 Å.", "By these energies the crystal can't form from N₂ at 1000 K and 1 bar (−1.03 eV for N), so, of the growths that its competing phases allow, the one that needs the least of that gas is taken, whether or not it is the best. These energies put the crystal 82 meV per atom above its competing phases of other formulas, so it is taken as level with them, which narrows the chemical potentials' range or fixes them. From its element at 0 K, whatever else that would form, it costs 1.38 eV less.", "At a charge of 0 the defect can capture a hole from the valence-band top, which frees 3.18 eV. The atoms then move, by 4.0 amu^½ Å in mass-weighted distance, and give 1.90 eV to phonons, so the emission peaks at 1.28 eV. Of that relaxation, 0.26 eV is the correction for the cell's size, mostly for the ions' polarisation beyond it. The motion and its forces are only those within the cell. By the forces that set off that motion, the phonons' mean energy is 75 meV, and so the Huang–Rhys factor is 25. That makes the band 0.89 eV wide at half its height in the cold, and 0.94 eV at 300 K. The two states' parabolas cross 0.22 eV up, which is the classical barrier to capture without light. Any error in HSE06's gap passes into these energies. Stiff modes rule the phonons' mean energy, so the Huang–Rhys factor is a lower bound. This isn't the light of a transition within Mn's own d or f shells, which wasn't calculated. The hole is taken from its band's edge, though by this method it first traps itself in this crystal, by 0.30 eV, which would lower the zero-phonon line by as much. In our tests of an earlier version of this method in GaN, emission peaks were 0.15 to 0.9 eV too low, or 4 to 26% of its gap.", "Where Mn has a partly filled d or f shell, its levels are less sure, since r²SCAN misplaces such a shell.", "With the Fermi level less than 1.05 eV above the valence-band top, or less than 0.07 eV below the conduction-band bottom, its energy is below zero, so it would form until it had pushed the Fermi level back. No growth is in equilibrium with so unstable a crystal. ", "The size correction reaches 3.2 eV in the first supercell, so the energy at a charge of +3, +2 and −3 is less sure. HSE06 often makes so wide a gap too narrow, by a few tenths of an eV or, in the widest, by over 2 eV, so levels may lie further from one edge or both than is given, and one just inside the true gap may be missed. The edges' error also passes into the formation energies of charged states, and of those with a shallow or localised carrier.", "The chemical potentials rest on energies at 0 K in r²SCAN, by our DFT code, of the elements, the host and any competing phases, each relaxed within its symmetry and searched for lower magnetic states in small cells. Those phases were picked from lists of known and predicted crystals by earlier calculations and learned potentials' estimates, so one may have been missed. Unmeasured cells that seem to be only the host with a little of the guest weren't counted.", "The potentials depend on a compound of which our lists have no measured structure. If it isn't really so stable, the defect would usually cost less."], "on HSE06": ["Our DFT code then relaxed the perfect cell and 13 of the defect's structures in HSE06, on the same lattice. The perfect cell's atoms moved by up to 0.01 Å, which gained 0.07 eV, and the defect's structures were given the same moves beforehand. The valence-band top and the gap of 5.78 eV are HSE06's by our DFT code for the crystal's own cell, whose atoms were relaxed likewise, but on a k-mesh and with its symmetry kept. That widened the gap by 0.01 eV.", "At each structure's end our DFT code searched for a lower electronic state, with the net spin free. The atoms were held in that search, so it can miss a state that is lower only once they have moved. For the states that count it found none more than 0.03 eV lower.", "At a charge of +1 the defect was also relaxed from the structure and spin that it has in DD-RSH-CAM, which gave no clearly lower state that it holds tightly. At a charge of 0 the defect was also relaxed from the structure and spin that it has in DD-RSH-CAM, which gave no clearly lower state that it holds tightly. At a charge of −2 the defect was also relaxed from the structure and spin that it has in DD-RSH-CAM, which gave no clearly lower state that it holds tightly. At a charge of −3 the defect was also relaxed from the structure and spin that it has in DD-RSH-CAM, which gave the state that counts, whose gain on relaxing is from there.", "With r²SCAN, VASP also relaxed the states that are stable or nearly so in a larger supercell, of 168 atoms whose images lie 13.9 Å apart, and corrected them likewise. That changed their energies by −0.02 eV at +2, −0.04 eV at +1, 0.00 eV at 0, +0.03 eV at −1, −0.06 eV at −2 and −0.08 eV at −3. HSE06 wasn't run in that cell, and its energies at those charges are given the same changes. Any other charge takes the change of the nearest one that was repeated.", "As the Fermi level rises through the gap, the defect's charge goes from +2 to +1, then 0, then −1, then −2. (+2/+1) lies 2.64 eV above the valence-band top and 3.14 eV below the conduction-band bottom. (+1/0) lies 3.44 eV above the valence-band top and 2.34 eV below the conduction-band bottom. (0/−1) lies 3.75 eV above the valence-band top and 2.03 eV below the conduction-band bottom. (−1/−2) lies 4.45 eV above the valence-band top and 1.34 eV below the conduction-band bottom.", "Counting from the valence-band top, the study from r²SCAN's energies, in HSE06's gap of 5.77 eV on r²SCAN's structure, has (+2/+1) at 2.40 eV; (+1/0) at 3.18 eV; (0/−1) at 3.79 eV; (−1/−2) at 4.13 eV.", "At a charge of +2, with five unpaired electrons and 91% of the atoms' spin on one Mn, it has 5 N at 2.15 to 2.41 Å. At a charge of +1, with four unpaired electrons and 86% of the atoms' spin on one Mn, it has 4 N at 2.02 to 2.33 Å and 1 C at 2.12 Å. At a charge of 0, with three unpaired electrons and 80% of the atoms' spin on one Mn, it has 3 N at 2.03 to 2.47 Å and 2 C at 2.05 to 2.09 Å. At a charge of −1, with four unpaired electrons and 89% of the atoms' spin on one Mn, it has 2 C at 1.96 Å and 2 N at 2.05 to 2.19 Å. At a charge of −2, with three unpaired electrons and 85% of the atoms' spin on one Mn, it has 3 C at 1.94 to 2.00 Å and 3 N at 2.10 to 2.15 Å.", "The defect's own relaxation in HSE06 gained 0.04 eV at +3, 0.03 eV at +2, 0.04 eV at +1, 0.03 eV at 0, 0.02 eV at −1, 0.02 eV at −2 and 0.18 eV at −3.", "At a charge of +2 the defect can capture an electron from the conduction-band bottom, which frees 3.14 eV. The atoms then move, by 2.5 amu^½ Å in mass-weighted distance, and give 1.14 eV to phonons, so the emission peaks at 2.00 eV. Of that relaxation, 0.26 eV is the correction for the cell's size, mostly for the ions' polarisation beyond it. The motion and its forces are only those within the cell. By the forces that set off that motion, the phonons' mean energy is 70 meV, and so the Huang–Rhys factor is 16. That makes the band 0.66 eV wide at half its height in the cold, and 0.71 eV at 300 K. The two states' parabolas cross 0.88 eV up, which is the classical barrier to capture without light. Any error in HSE06's gap passes into these energies. Stiff modes rule the phonons' mean energy, so the Huang–Rhys factor is a lower bound. This isn't the light of a transition within Mn's own d or f shells, which wasn't calculated. This hybrid's light, as it's calculated here, wasn't checked against measurement.", "Where Mn has a partly filled d or f shell, its levels are less sure, since its starting structures and spins come from semilocal functionals, and a hybrid too can misplace such a shell.", "HSE06 often makes so wide a gap too narrow, by a few tenths of an eV or, in the widest, by over 2 eV, so levels may lie further from one edge or both than is given, and one just inside the true gap may be missed."], "on DD-RSH-CAM": ["Our DFT code then relaxed the perfect cell and 13 of the defect's structures in DD-RSH-CAM, on the same lattice. The perfect cell's atoms moved by up to 0.05 Å, which gained 0.35 eV, and the defect's structures were given the same moves beforehand. The valence-band top and the gap of 7.46 eV are DD-RSH-CAM's by our DFT code for the crystal's own cell, whose atoms were relaxed likewise, but on a k-mesh and with its symmetry kept. That widened the gap by 0.04 eV. DD-RSH-CAM's share of exact exchange falls from 100% at short range to 30% at long range, which is the inverse of the crystal's electronic permittivity, and is half way between at 0.4 Å.", "At each structure's end our DFT code searched for a lower electronic state, with the net spin free. The atoms were held in that search, so it can miss a state that is lower only once they have moved. At a charge of −3 the state that counts is that search's, with four unpaired electrons, and lies 1.36 eV below the state with two unpaired electrons from which the search began, which is part of its gain on relaxing.", "At a charge of +1 the defect was also relaxed from the structure and spin that it has in HSE06, which gave no clearly lower state that it holds tightly. At a charge of 0 the defect was also relaxed from the structure and spin that it has in HSE06, which gave no clearly lower state that it holds tightly. At a charge of −2 the defect was also relaxed from the structure and spin that it has in HSE06, which gave no clearly lower state that it holds tightly. At a charge of −3 the defect was also relaxed from the structure and spin that it has in HSE06, which gave no clearly lower state that it holds tightly.", "With r²SCAN, VASP also relaxed the states that are stable or nearly so in a larger supercell, of 168 atoms whose images lie 13.9 Å apart, and corrected them likewise. That changed their energies by −0.02 eV at +2, −0.04 eV at +1, 0.00 eV at 0, +0.03 eV at −1, −0.06 eV at −2 and −0.08 eV at −3. DD-RSH-CAM wasn't run in that cell, and its energies at those charges are given the same changes. Any other charge takes the change of the nearest one that was repeated.", "As the Fermi level rises through the gap, the defect's charge goes from +2 to +1, then 0, then −1, then −2, then −3. (+2/+1) lies 3.95 eV above the valence-band top and 3.51 eV below the conduction-band bottom. (+1/0) lies 4.54 eV above the valence-band top and 2.92 eV below the conduction-band bottom. (0/−1) lies 5.22 eV above the valence-band top and 2.24 eV below the conduction-band bottom. (−1/−2) lies 5.94 eV above the valence-band top and 1.51 eV below the conduction-band bottom. (−2/−3) lies 6.65 eV above the valence-band top and 0.80 eV below the conduction-band bottom.", "Counting from the valence-band top, the study from r²SCAN's energies, in HSE06's gap of 5.8 eV, has (+2/+1) at 2.40 eV; (+1/0) at 3.18 eV; (0/−1) at 3.79 eV; (−1/−2) at 4.13 eV. That puts (+2/+1) 3.37 eV, (+1/0) 2.59 eV, (0/−1) 1.98 eV and (−1/−2) 1.64 eV below HSE06's conduction-band bottom.", "At a charge of +2, with five unpaired electrons and 93% of the atoms' spin on one Mn, it has 5 N at 2.19 to 2.50 Å. At a charge of +1, with four unpaired electrons and 84% of the atoms' spin on one Mn, it has 4 N at 2.09 to 2.32 Å and 1 C at 2.21 Å. At a charge of 0, with five unpaired electrons and 93% of the atoms' spin on one Mn, it has 1 C at 2.04 Å and 4 N at 2.17 to 2.41 Å. At a charge of −1, with four unpaired electrons and 87% of the atoms' spin on one Mn, it has 2 C at 2.05 Å and 3 N at 2.16 to 2.50 Å. At a charge of −2, with three unpaired electrons and 77% of the atoms' spin on one Mn, it has 3 C at 2.06 to 2.09 Å and 3 N at 2.19 to 2.28 Å.", "The defect's own relaxation in DD-RSH-CAM gained 0.16 eV at +3, 0.16 eV at +2, 0.22 eV at +1, 0.23 eV at 0, 0.16 eV at −1, 0.30 eV at −2 and 1.71 eV at −3.", "At a charge of +1 the defect can capture a hole from the valence-band top, which frees 3.95 eV. The atoms then move, by 2.1 amu^½ Å in mass-weighted distance, and give 2.43 eV to phonons, so the emission peaks at 1.51 eV. Of that relaxation, 0.26 eV is the correction for the cell's size, mostly for the ions' polarisation beyond it. The motion and its forces are only those within the cell. By the forces that set off that motion, the phonons' mean energy is 100 meV, and so the Huang–Rhys factor is 24. That makes the band 1.16 eV wide at half its height in the cold, and 1.19 eV at 300 K. The two states' parabolas cross 0.24 eV up, which is the classical barrier to capture without light. Any error in DD-RSH-CAM's gap passes into these energies. Stiff modes rule the phonons' mean energy, so the Huang–Rhys factor is a lower bound. This isn't the light of a transition within Mn's own d or f shells, which wasn't calculated. This hybrid's light, as it's calculated here, wasn't checked against measurement.", "Where Mn has a partly filled d or f shell, its levels are less sure, since its starting structures and spins come from semilocal functionals, and a hybrid too can misplace such a shell.", "In the study in r²SCAN, the last electron at a charge of −3 is bound hardly more deeply, if at all, than one that traps itself in the perfect crystal, which gains 1.38 eV with its self-interaction avoided. So it may belong or pass to the host, and that charge may not be stable."]}, "run_times": ["HSE06 single point, with a search for lower states, in our DFT code, 2 runs (84 to 85 atoms): 339 to 702 s each on 8 vCPUs (Intel Xeon).", "HSE06 relaxation, with a search for lower states, in our DFT code, 14 runs (84 to 85 atoms): 338 to 2,519 s each on 8 vCPUs (AMD EPYC, Intel Xeon).", "HSE06 band edges of the host in our DFT code (14 atoms): 15 s on 16 vCPUs (AMD EPYC).", "HSE06 relaxation of the host's own cell in our DFT code (14 atoms): 46 s on 8 vCPUs (Intel Xeon).", "HSE06 band edges of the host in our DFT code (14 atoms): 40 s on 8 vCPUs (AMD EPYC).", "DD-RSH-CAM single point, with a search for lower states, in our DFT code, 2 runs (84 to 85 atoms): 1,005 to 1,640 s each on 8 vCPUs (Intel Xeon).", "DD-RSH-CAM relaxation, with a search for lower states, in our DFT code, 15 runs (84 to 85 atoms): 698 to 12,653 s each on 8 vCPUs (AMD EPYC, Intel Xeon).", "DD-RSH-CAM band edges of the host in our DFT code (14 atoms): 22 s on 16 vCPUs (AMD EPYC).", "DD-RSH-CAM relaxation of the host's own cell in our DFT code (14 atoms): 86 s on 8 vCPUs (AMD EPYC).", "DD-RSH-CAM band edges of the host in our DFT code (14 atoms): 120 s on 8 vCPUs (Intel Xeon).", "HSE06 single point of a reference in our DFT code (29 atoms): 1,140 s on 8 vCPUs (AMD EPYC).", "r²SCAN single point, with a search for lower states, in our DFT code, 6 runs (84 to 85 atoms): 43 to 130 s each on 8 vCPUs (AMD EPYC, Intel Xeon).", "r²SCAN single point of a reference in our DFT code (29 atoms): 81 s on 8 vCPUs (AMD EPYC)."]}